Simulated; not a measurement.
{"formula": "BaAgSb", "space_group": "P6_3/mmc", "property": "point defect", "of": {"defect": "La on Ba's site"}, "method": {"name": "HSE06 supercell at one k-point, with the atoms held where r²SCAN+rVV10 left them after a search in PBEsol, and corrected for its size", "program": "VASP 6.6.1, with our DFT code for the band gap and the permittivities, and pydefect 0.10.1 for the correction", "known_error": "Twenty donors' levels were 0.13 eV from measured ones on average, but the eight deeper than 0.1 eV were 0.3 off and the worst 1.2."}, "notes": ["Charges from +1 to −3 were calculated, in a supercell of 48 atoms whose images lie 9.7 Å apart. There, at one mean-value k-point, away from Γ, VASP relaxed 18 defect structures with PBEsol, and then, with r²SCAN+rVV10, the best at each charge that the defect held. A relaxation stops, often at its first step in the second functional, once it is predicted to gain under 4 meV more in the first or 8 meV in the second, and that gain is counted. One that runs out of steps may have up to 50 meV left. The size correction (after Kumagai and Oba) uses a static permittivity of 19 to 20 by axis.", "Where La has a partly filled d or f shell, its levels are less sure, since its structures and spins come from semilocal functionals, and a hybrid too can misplace such a shell.", "Only the nearest neighbours are listed, so longer bonds may be left out.", "The remaining notes are on the crystal's structure and ground state.", "With spin–orbit coupling a gap in r²SCAN+rVV10 is usually too narrow, so it needn't be nearer the real one than the gap without."], "caution": "Some of these results are doubtful; see the notes after them.", "values": {"host_band_gap_eV": 0.51, "stable_charges": null, "transition_levels": [{"charges": "+1/0", "above_valence_band_eV": null, "below_conduction_band_eV": null}]}, "structure": {"cell": {"a": 4.843, "c": 9.202}, "sites": [["Ba", "2a", 0, 0, 0], ["Ag", "2c", "1/3", "2/3", 0.25], ["Sb", "2d", "1/3", "2/3", 0.75]], "relaxed_in": "r²SCAN+rVV10", "starting_structure": "a calculated one from the Materials Project"}, "ground_state": {"method": "r²SCAN+rVV10", "program": "our DFT code", "energy_above_hull_meV_per_atom": 0, "magnetic_order": "none"}, "notes_on_the_results": {"notes": ["VASP then ran HSE06 on four of the defect's structures and on the perfect cell, with the atoms held. Those are the states that were stable in r²SCAN or might become so, with any other spin that lay lowest in PBEsol but that neither of the two could hold, and the hybrid hasn't tested any other charge. The valence-band top is the perfect cell's highest level, moved by r²SCAN's step from its k-point to the true top, and the gap of 0.5 eV is HSE06's by our DFT code. These values leave out spin–orbit coupling, which narrows the ground state's gap by 0.16 eV.", "The study in r²SCAN has these doubts. At a charge of 0 the electron settles on La, whose empty 4f levels r²SCAN puts too low, so that charge's energy and levels aren't settled. The hybrid ran only on its structures, so a level beside a charge of 0 isn't settled here either.", "As the Fermi level rises through the gap, the defect's charge seems to go from +1 to 0. (+1/0) is shallow: no deeper state of its electron was found, and a hydrogen-like model with a calculated band mass of 0.28 free-electron masses binds it by under 0.01 eV. No negative state was found to be stable in the gap (though the crossing (+1/−1) lies only 0.18 eV inside the conduction band).", "Counting from the valence-band top, the study from r²SCAN+rVV10's energies, in the same gap, has (+1/0) at 0.42 eV. Not all of that study's levels are settled.", "At a charge of +1, it has 6 Sb at 3.49 Å, 6 Ag at 3.57 Å and 5 Ba at 4.57 to 4.84 Å, where Ba had 6 Ag at 3.62 Å, 6 Sb at 3.62 Å and 5 Ba at 4.60 to 4.84 Å.", "The remaining notes are on the crystal's structure and ground state.", "In r²SCAN+rVV10, a gap as narrow as this crystal's is often half the real one, or less."]}, "run_times": {"this_property": ["Our DFT code, r²SCAN single point, 2 runs (6 atoms): 6 s (75 k-points) and 8 s (256 k-points) on 4 vCPUs (AMD EPYC).", "Our DFT code, r²SCAN single point with band energies, 4 runs (6 atoms): from 5 s (144 k-points, bands at 4 k-points) to 11 s (196 k-points, bands at 84 k-points) on 4 vCPUs (AMD EPYC), summing to 30 s.", "Our DFT code, HSE06 single point (6 atoms, 108 k-points): 20 s on 16 vCPUs (AMD EPYC).", "Our DFT code, r²SCAN DFPT Γ-point phonons, permittivity and Born charges with their ground state (6 atoms, 196 k-points, 726-point k-mesh for the density and further k-points of its own for the field's response): 65 s on 16 vCPUs (AMD EPYC).", "pydefect, finite-size charge corrections, 26 runs: 2 to 4 s each on 4 vCPUs, summing to 62 s.", "Its runs, timed or not, include those on the perfect crystal, and the semilocal search for the defect's structures."]}}